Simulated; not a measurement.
{"formula": "TiVCrFe", "space_group": "P4mm", "property": "plasma frequency and Fermi velocity", "method": {"name": "r²SCAN", "program": "The DFT code and BoltzTraP2 26.3.1", "known_error": "In our tests on 28 metals, its plasma frequencies missed the measured ones by 13% in the median and were mostly too high, most of all in the magnets Fe and FeSn, at 1.7 and 2.6 times the measured."}, "notes": ["BoltzTraP2 interpolated the bands from 354 irreducible k-points. The sums over the Fermi surface are at 300 K, without spin–orbit coupling. The plasma frequency is Drude's, unscreened. All electrons are taken to have one mean free path λ, which isn't calculated. Correlations that make electrons heavier are left out.", "These are the figures of the magnetic order that is given, and can change much with that order.", "The remaining notes are on the crystal's structure and ground state.", "r²SCAN puts the magnetic metals Cr, Fe and Co too low in energy beside many of their compounds, so one that has been made can seem unstable, most of all where that element is among its competing phases.", "r²SCAN can give a metal moments that are too large, or that the real one lacks, and can choose the wrong order."], "structure": {"cell": {"a": 2.979, "c": 5.974}, "sites": [["Ti", "1a", 0, 0, 0], ["V", "1a", 0, 0, 0.4966], ["Cr", "1b", 0.5, 0.5, 0.7372], ["Fe", "1b", 0.5, 0.5, 0.2605]], "relaxed_in": "r²SCAN", "starting_structure": "a calculated one from the Alexandria database"}, "values": {"plasma_frequency_eV": 4.71, "rms_fermi_velocity_1e5_m_per_s": 4.12, "resistivity_times_mean_free_path_1e-16_ohm_m2": 9.87, "lowest_plasma_frequency_eV": 4.48, "highest_plasma_frequency_eV": 4.82, "resistivity_times_mean_free_path_along_best_axis_1e-16_ohm_m2": 9.38, "resistivity_times_mean_free_path_along_worst_axis_1e-16_ohm_m2": 11.0, "spin_polarisation_of_current_percent": -17}, "ground_state": {"method": "r²SCAN", "program": "dft", "energy_above_hull_meV_per_atom": 56, "magnetic_order": "ferrimagnetic"}, "notes_on_the_results": {"notes": ["The plasma frequency is 4.82 eV in the ab plane and 4.48 along c, with a root mean square of 4.71.", "The resistivity times λ is 9.38 × 10⁻¹⁶ Ω m² in the ab plane and 11.0 along c, with a harmonic mean of 9.87.", "The mean plasma frequency is 3.03 eV for the majority spin and 3.61 eV for the minority spin, which add in squares. In these sums the two spins have 0.13 and 0.53 states per eV and atom, with root-mean-square velocities of 5.96 and 3.52 × 10⁵ m/s. With one relaxation time, the current's spin polarisation is 17%, in favour of the minority spin."]}, "run_times": {"this_property": ["r²SCAN single point with band energies (4 atoms, 3,872 k-points, bands at 135 k-points, spin-polarised): 55 s on 4 vCPUs (Intel Xeon).", "r²SCAN single point with band energies, 2 runs (4 atoms, 3,872 k-points, spin-polarised): 12 s (bands at 354 k-points) and 24 s (bands at 320 k-points) on 16 vCPUs.", "BoltzTraP2, band interpolation and Boltzmann transport, 2 runs (4 atoms): 9 s (10 bands, 135 irreducible k-points) and 11 s (11 bands, 354 irreducible k-points) on 4 vCPUs (AMD EPYC).", "Together these used 15 vCPU-minutes."]}}